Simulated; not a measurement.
{"formula": "RbPb2NpBr8", "space_group": "P2/m", "property": "refractive index and optical absorption", "method": {"name": "r²SCAN+rVV10 by independent particles, moved to HSE06's gap, without excitons, local fields, phonons or spin–orbit coupling", "program": "dft", "known_error": "We have no test on magnets, and in our tests on 54 other crystals with direct gaps over 1.2 eV, it missed the refractive index measured below the gap by 3% on average."}, "notes": ["In a magnet one shift for all transitions is crude, and those within an ion's own shell, which colour many such crystals, are missing. With Pb and Np, spin–orbit coupling could lower the edge by anything from almost nothing to about 1.2 eV, and no value from this spectrum is corrected for that. If p, d or f levels of Pb and Np form a band edge, spin–orbit coupling mixes them, which can brighten a weak or forbidden transition, though not one that parity forbids, and can shrink the spread between polarisations. r²SCAN+rVV10 misplaces the f levels of Np, so the transitions from or to them are unreliable.", "Spin–orbit coupling, which is left out, splits a partly filled f shell, and may change the gap and this spectrum markedly.", "The onsets share the error of HSE06's gap. We have no test on such magnets, and in our tests on four magnetic dioxides of actinides HSE06 missed the measured gap by 0.3 eV on average.", "The remaining notes are on the crystal's structure and ground state.", "A partly filled 5f shell has several states in r²SCAN, and a calculation can end in one that is up to 0.1 eV per atom above the lowest, with another gap and another ranking of the magnetic orders.", "The ground state's moments on neptunium are the spins alone, without the orbital moments that spin–orbit coupling brings. The real moments on neptunium, and their order, may be quite different, or they may vanish.", "r²SCAN puts the filled 5f levels of neptunium too high and the empty ones too low, so the real gap may be much wider than r²SCAN's, as it was by 1.5 to 2 eV in our tests of three dioxides.", "With spin–orbit coupling a gap in r²SCAN+rVV10 is usually too narrow, so it needn't be nearer the real one than the gap without.", "r²SCAN+rVV10 can choose the wrong magnetic order, or give one to a crystal that really has none."], "caution": "The crystal's structure or ground state is in some doubt; see the notes after the results.", "structure": {"cell": {"a": 6.949, "b": 9.227, "c": 7.031, "beta": 90.71}, "sites": [["Rb", "1a", 0, 0, 0], ["Pb", "2l", 0.5, 0.2477, 0.5], ["Np", "1b", 0, 0.5, 0], ["Br", "2m", 0.2566, 0, 0.6094], ["Br", "2n", 0.2351, 0.5, 0.6573], ["Br", "4o", 0.2612, 0.2812, 0.1408]], "relaxed_in": "r²SCAN+rVV10", "starting_structure": "a calculated one from the Alexandria database"}, "values": {"refractive_index_at_long_wavelengths": 1.93, "electronic_permittivity": 3.73, "refractive_index_at_589_nm": 2.0, "refractive_index_at_589_nm_by_polarisation": {"at 26° from c": 1.95, "along b": 2.0, "at 27° from a": 2.03}, "birefringence_at_long_wavelengths": 0.065, "birefringence_at_589_nm": 0.081, "abbe_number": 18, "onset_of_direct_absorption_at_1_per_μm_eV": 3.18, "onset_above_band_gap_eV": 0.17, "onset_of_direct_absorption_at_10_per_μm_eV": 5.16, "direct_absorption_at_589_nm_per_μm": 0, "efficiency_of_an_ideal_solar_cell_0.5_μm_thick_by_direct_absorption_percent": 3.0}, "ground_state": {"method": "r²SCAN+rVV10", "program": "dft", "energy_above_hull_meV_per_atom": 88, "magnetic_order": "ferromagnetic", "kind_of_order_is_decided_in_this_method": false}, "notes_on_the_results": {"notes": ["Every transition is moved up by 1.18 eV, which makes the least direct gap 3.04 eV, as in HSE06. The band gap in HSE06 is 3.01 eV, and without phonons nothing is absorbed between the two.", "The transition across r²SCAN+rVV10's least direct gap, at Γ, is forbidden or nearly so: its Kane energy 2|p|²/m is under 0.01 eV. The first transition at that point whose mean Kane energy is 1 eV or more lies 2.38 eV higher.", "Some polarisation reaches 1 per μm at 3.16 eV, and at 3.44 eV all of them do, a spread of 0.28 eV. The first polarisation lies at 38° from a and the last along b, 90° apart.", "Up to 10 eV, the mean ε₂, smoothed by 0.1 eV, has peaks of 0.86 at 4.2 eV and 6.6 at 6.4 eV.", "Sunlight (AM1.5G) offers 1.8 mA/cm² above the band gap of 3.01 eV, of which a film 500 nm thick on a mirror, with no reflection at its front, absorbs 1.2. With only the radiative loss of a perfect absorber with that gap, a film's efficiency would be 3.0%.", "The remaining notes are on the crystal's structure and ground state.", "The magnetic order is undecided, since the lowest states are too close to rank with confidence."]}, "run_times": {"this_property": ["HSE06 single point with band energies (12 atoms, 3×3×3 k-mesh, bands at 10 k-points, spin-polarised): 9.8 min on 16 vCPUs (Intel Xeon).", "HSE06 single point with band energies (12 atoms, 3×3×3 k-mesh, bands at 10 k-points, spin-polarised): 7.3 min on 32 vCPUs (Intel Xeon).", "PBEsol+U single point, 3 runs (12 atoms, 8 k-points, spin-polarised): 18 s to 1.7 min each on 4 vCPUs (Intel Xeon), summing to 2.9 min.", "PBEsol+U search for the lowest filling of the orbitals (12 atoms, 8 k-points, spin-polarised, light settings): 3.2 min on 4 vCPUs (Intel Xeon).", "r²SCAN+rVV10 single point with independent-particle optics, 2 runs (12 atoms, 96 k-points, spin-polarised): 3.2 min (1 k-point for the optics, 38 empty bands) and 12 min (88 empty bands, k·p interpolation between the k-points) on 16 vCPUs (Intel Xeon).", "Together these used 11 vCPU-hours."]}}